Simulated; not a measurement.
{"formula": "Fe3Rh2Ir6", "space_group": "P-1", "property": "electric field gradients and quadrupole couplings", "method": {"name": "r²SCAN", "program": "dft", "known_error": "These runs use the DFT code's usual PAW data, as the ground state did."}, "notes": ["The gradients are for atoms at rest. Vzz is the tensor's principal value of largest size. A coupling is the size of eQVzz/h, for the isotope's tabulated quadrupole moment Q (Stone, IAEA, INDC(NDS)-0833, 2021). A site's number counts its element's sites in the structure's order.", "Spin–orbit coupling is left out, which can move the gradients at and beside Ir. In our tests it moved some heavy elements' by next to nothing, and Bi's in Bi₂Se₃ by over half.", "The gradients are those of the magnetic state, whose order, uneven filling of the orbitals or slight distortion can give a site a gradient or an asymmetry that the structure's symmetry forbids. Where it makes a site's atoms differ, the largest is given. An NQR line leaves out the hyperfine field of that order, which would split it.", "The remaining notes are on the crystal's structure and ground state.", "r²SCAN puts the magnetic metals Cr, Fe and Co too low in energy beside many of their compounds, so one that has been made can seem unstable, most of all where that element is among its competing phases.", "r²SCAN can give a metal moments that are too large, or that the real one lacks, and can choose the wrong order."], "caution": "Some of these results are doubtful; see the notes after them.", "values": {"sites": {"Fe1": {"Vzz_1e21_V_per_m2": 1.68, "asymmetry": 0.61}, "Fe2": {"Vzz_1e21_V_per_m2": -1.26, "asymmetry": 0.78}, "Rh": {"Vzz_1e21_V_per_m2": 1.37, "asymmetry": 0.14}, "Ir1": {"Vzz_1e21_V_per_m2": -4.1, "asymmetry": 0.79, "Vzz_axis": "at 58° to its shortest bond (to Ir)", "isotope": "191Ir", "quadrupole_coupling_size_MHz": 80.8, "highest_NQR_line_MHz": 44.4}, "Ir2": {"Vzz_1e21_V_per_m2": 5.12, "asymmetry": 0.17, "Vzz_axis": "at 46° to its shortest bond (to Fe)", "isotope": "191Ir", "quadrupole_coupling_size_MHz": 101, "highest_NQR_line_MHz": 50.8}, "Ir3": {"Vzz_1e21_V_per_m2": 7.26, "asymmetry": 0.64, "Vzz_axis": "at 54° to its shortest bond (to Fe)", "isotope": "191Ir", "quadrupole_coupling_size_MHz": 143, "highest_NQR_line_MHz": 76.3}}}, "structure": {"cell": {"a": 4.623, "b": 6.046, "c": 6.011, "alpha": 107.57, "beta": 104.84, "gamma": 98.31}, "sites": [["Fe", "1a", 0, 0, 0], ["Fe", "2i", 0.0922, 0.8137, 0.3633], ["Rh", "2i", 0.2698, 0.4526, 0.0893], ["Ir", "2i", 0.1855, 0.6415, 0.7252], ["Ir", "2i", 0.3521, 0.2669, 0.45], ["Ir", "2i", 0.4576, 0.0917, 0.8144]], "relaxed_in": "r²SCAN", "starting_structure": "a calculated one from the Alexandria database"}, "ground_state": {"method": "r²SCAN", "program": "dft", "energy_above_hull_meV_per_atom": 48, "magnetic_order": "antiferromagnetic"}, "notes_on_the_results": {"notes": ["By Löwdin's projections in the DFT code, Ir1's d orbitals hold 7.91 electrons, and dxy + dx²−y² − (dxz + dyz)/2 − dz² is +0.01, with z along the axis of Vzz; Ir2's d orbitals hold 7.95 electrons, and dxy + dx²−y² − (dxz + dyz)/2 − dz² is −0.04, with z along the axis of Vzz; Ir3's d orbitals hold 7.97 electrons, and dxy + dx²−y² − (dxz + dyz)/2 − dz² is +0.04, with z along the axis of Vzz. These counts move charge from anions to cations, so they compare only between sites with like neighbours, and to about 0.03 electron. A positive imbalance makes Vzz more positive, but uneven p orbitals, which aren't counted, often outweigh it.", "The gradient at Ir1, Ir2 and Ir3 is less sure than the known error says.", "At Fe1, Fe2 and Rh, a coarser mesh of k-points may change the gradient by up to a quarter, or by 0.04 × 10²¹ V/m² where it is small."]}, "run_times": {"this_property": ["r²SCAN single point with electric field gradients (22 atoms, 720 k-points, spin-polarised): 8.1 min on 60 vCPUs (Intel Xeon).", "r²SCAN single point with electric field gradients on a coarser k-mesh as a check (22 atoms, 320 k-points, spin-polarised): 5.8 min on 16 vCPUs (Intel Xeon).", "r²SCAN single point (22 atoms, 320 k-points, spin-polarised): 4.0 min on 16 vCPUs (AMD EPYC).", "Together these used 11 vCPU-hours."]}}